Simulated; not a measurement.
{"formula": "C13H10ClI2N", "space_group": "C2/c", "property": "electric field gradients and quadrupole couplings", "method": {"name": "r²SCAN+rVV10", "program": "dft", "known_error": "In our tests on 74 crystals, 83 quadrupole couplings of various elements lay typically 10% from the measured ones, and within 25% four times in five, though small ones can be far off."}, "notes": ["The gradients are for atoms at rest. Vzz is the tensor's principal value of largest size. A coupling is the size of eQVzz/h, for the isotope's tabulated quadrupole moment Q (Stone, IAEA, INDC(NDS)-0833, 2021). A site's number counts its element's sites in the structure's order.", "Spin–orbit coupling is left out, which can move the gradients at and beside I. In our tests it moved some heavy elements' by next to nothing, and Bi's in Bi₂Se₃ by over half.", "Our tests had no ²H, and no ¹⁴N in a molecule. Where water or a CH₃, NH₃ or NH₄ group turns, a measured coupling is an average, and can be far smaller.", "The remaining notes are on the crystal's structure and ground state.", "With spin–orbit coupling a gap in r²SCAN+rVV10 is usually too narrow, so it needn't be nearer the real one than the gap without."], "caution": "Some of these results are doubtful; see the notes after them.", "values": {"sites": {"C1": {"Vzz_1e21_V_per_m2": 4.52, "asymmetry": 0.0}, "C2": {"Vzz_1e21_V_per_m2": 2.47, "asymmetry": 0.32}, "C3": {"Vzz_1e21_V_per_m2": -2.98, "asymmetry": 0.66}, "C4": {"Vzz_1e21_V_per_m2": 3.85, "asymmetry": 0.12}, "C5": {"Vzz_1e21_V_per_m2": 3.07, "asymmetry": 0.17}, "C6": {"Vzz_1e21_V_per_m2": 3.18, "asymmetry": 0.35}, "C7": {"Vzz_1e21_V_per_m2": 2.7, "asymmetry": 0.47}, "H1": {"Vzz_1e21_V_per_m2": 2.73, "asymmetry": 0.05, "isotope": "2H", "quadrupole_coupling_size_MHz": 0.189, "highest_NQR_line_MHz": 0.144}, "H2": {"Vzz_1e21_V_per_m2": 2.38, "asymmetry": 0.2, "isotope": "2H", "quadrupole_coupling_size_MHz": 0.165, "highest_NQR_line_MHz": 0.132}, "H3": {"Vzz_1e21_V_per_m2": 2.82, "asymmetry": 0.05, "isotope": "2H", "quadrupole_coupling_size_MHz": 0.195, "highest_NQR_line_MHz": 0.148}, "H4": {"Vzz_1e21_V_per_m2": 2.86, "asymmetry": 0.06, "isotope": "2H", "quadrupole_coupling_size_MHz": 0.198, "highest_NQR_line_MHz": 0.151}, "H5": {"Vzz_1e21_V_per_m2": 2.78, "asymmetry": 0.06, "isotope": "2H", "quadrupole_coupling_size_MHz": 0.192, "highest_NQR_line_MHz": 0.147}, "H6": {"Vzz_1e21_V_per_m2": 2.77, "asymmetry": 0.07, "isotope": "2H", "quadrupole_coupling_size_MHz": 0.191, "highest_NQR_line_MHz": 0.147}, "N": {"Vzz_1e21_V_per_m2": 3.13, "asymmetry": 0.96, "isotope": "14N", "quadrupole_coupling_size_MHz": 1.55, "highest_NQR_line_MHz": 1.53}, "I": {"Vzz_1e21_V_per_m2": 124, "asymmetry": 0.06, "isotope": "127I", "quadrupole_coupling_size_MHz": 2070, "highest_NQR_line_MHz": 620}, "Cl": {"Vzz_1e21_V_per_m2": 11.6, "asymmetry": 0.43, "Vzz_axis": "along c", "isotope": "35Cl", "quadrupole_coupling_size_MHz": 22.9, "highest_NQR_line_MHz": 11.8}}}, "structure": {"cell": {"a": 10.072, "b": 17.992, "c": 8.808, "beta": 122.33}, "sites": [["C", "4e", 0, 0.0606, 0.25], ["C", "8f", 0.1067, 0.0225, 0.4067], ["C", "8f", 0.107, 0.0569, 0.9027], ["C", "8f", 0.1788, 0.4401, 0.791], ["C", "8f", 0.1796, 0.4814, 0.2828], ["C", "8f", 0.2163, 0.0592, 0.5692], ["C", "8f", 0.217, 0.0977, 0.055], ["H", "4e", 0, 0.1209, 0.25], ["H", "4e", 0, 0.8496, 0.25], ["H", "8f", 0.0942, 0.4084, 0.6739], ["H", "8f", 0.096, 0.453, 0.159], ["H", "8f", 0.2154, 0.1195, 0.5727], ["H", "8f", 0.2193, 0.1579, 0.0496], ["N", "4e", 0, 0.9077, 0.25], ["I", "8f", 0.0005, 0.2757, 0.092], ["Cl", "4e", 0, 0.7365, 0.25]], "relaxed_in": "r²SCAN+rVV10", "starting_structure": "a measured one from the Crystallography Open Database"}, "ground_state": {"method": "r²SCAN+rVV10", "program": "dft", "energy_above_hull_meV_per_atom": 158, "magnetic_order": "none"}, "notes_on_the_results": {"notes": ["By Löwdin's projections, Cl's p orbital along the axis of Vzz holds 1.73 electrons, and the two across it 1.92 each on average. These counts move charge from anions to cations, so they compare only between sites with like neighbours, and to about 0.03 electron. In our tests an imbalance of under 0.2 electron followed the gradient poorly.", "Where the asymmetry is near 1, Vzz's sign and axis say little.", "The remaining notes are on the crystal's structure and ground state.", "In our tests on crystals of molecules, so narrow a gap in r²SCAN+rVV10 was typically 25 to 40% narrower than HSE06's, which may itself be too narrow."]}, "run_times": {"this_property": ["r²SCAN+rVV10 single point with electric field gradients (54 atoms, 60 k-points): 41 s on 16 vCPUs (Intel Xeon).", "r²SCAN+rVV10 single point (54 atoms, 60 k-points): 51 s on 16 vCPUs (Intel Xeon).", "Together these used 25 vCPU-minutes."]}}